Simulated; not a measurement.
{"formula": "YCr2Si2", "space_group": "I4/mmm", "property": "surface energy and work function", "of": {"face": "(1 0 1)", "termination": "half a plane of Y, with Cr at 0.93 Å beneath it as cut"}, "method": {"name": "r²SCAN on a slab", "program": "dft", "known_error": "In our r²SCAN tests on four faces of Fe and Ni, work functions were 0.25 to 1.0 eV too low, and Fe's mean surface energy matched measurement; other magnets' are untested."}, "notes": ["The slab was started in the crystal's magnetic order, and no other was tried at the face.", "The surface stress is rough: in our test on one face of a metal, it went from 0.8 to 1.9 N/m with the mesh and the thickness.", "The moments are sizes, for each element's outermost atoms, however deep those lie. Each is within a sphere whose radius is about 0.4 of its atom's shortest bond, so a change in that bond at the face changes the value by that alone.", "The cut leaves half of one plane on each side, and a face that ends in a whole plane can have very different values.", "The cut breaks 17.6 Y–Cr (3.33 Å), 17.6 Y–Si (3.06 Å), 8.8 Cr–Cr (2.82 Å) and 8.8 Cr–Si (2.48 Å) bonds per nm², for the two new faces together.", "The slab is bare and stoichiometric. A learned potential (PET-OMat) chose its cut and starting positions, from which r²SCAN relaxed it, with its middle held. A reconstruction may have been missed, and no other thickness was tried.", "The remaining notes are on the crystal's structure and ground state.", "r²SCAN can give a metal moments that are too large, or that the real one lacks, and can choose the wrong order.", "r²SCAN's large moments on Cr made several metals' volumes over 5% too large in our tests."], "structure": {"cell": {"a": 3.981, "c": 10.702}, "sites": [["Y", "2a", 0, 0, 0], ["Cr", "4d", 0, 0.5, 0.25], ["Si", "4e", 0, 0, 0.3886]], "relaxed_in": "r²SCAN", "starting_structure": "a calculated one from the Materials Project", "slab": {"atoms": 30, "thickness_A": 11.2, "surface_cell": {"a": 3.98, "b": 11.42, "gamma": 90.0}}}, "values": {"surface_energy_J_per_m2": 1.99, "work_function_eV": 3.17, "tensile_surface_stress_averaged_over_directions_N_per_m": 0.0, "outer_atoms_move_out_from_slab_middle_A": {"Y": -0.26}, "moment_within_spheres_of_topmost_atoms_μB": {"Cr": 3.3}, "their_moment_within_spheres_in_the_crystal_μB": {"Cr": 2.89}}, "ground_state": {"method": "r²SCAN", "program": "dft", "energy_above_hull_meV_per_atom": 0, "magnetic_order": "antiferromagnetic"}, "notes_on_the_results": {"notes": ["Another cut of this face gives 1.98 J/m², as the mean of its two sides."]}, "run_times": {"this_property": ["The learned potential PET-OMat, first guess at the structure, which DFT may not use (5 atoms): 9 s on 4 vCPUs (Intel Xeon).", "The learned potential PET-OMat, screening and relaxations of candidate slabs, 3 runs (at most 96 atoms): from 59 s (1 face) to 2.4 min (12 faces) on 16 vCPUs (AMD EPYC), summing to 4.4 min.", "r²SCAN relaxation in a fixed cell, 5 runs (spin-polarised, cell with vacuum): from 26 s (10 atoms, 100 k-points, 4 steps) to 1.9 min (30 atoms, 40 k-points, 5 steps) on 16 vCPUs (AMD EPYC), summing to 5.7 min.", "r²SCAN single point, 9 runs (spin-polarised): from 26 s (10 atoms, 196 k-points, cell with vacuum) to 2.0 min (30 atoms, 70 k-points, cell with vacuum) on 16 vCPUs (AMD EPYC), summing to 9.1 min.", "r²SCAN single point (5 atoms, 2,450 k-points, spin-polarised): 2.4 min on 4 vCPUs (AMD EPYC).", "Together these used 5.3 vCPU-hours.", "These runs were for 5 cuts of its faces together."]}}